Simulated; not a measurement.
{"formula": "C2H4K2N8O2", "space_group": "P2_1/c", "property": "Bader charges", "method": {"name": "r²SCAN+rVV10, with Bader's analysis of the density", "program": "our DFT code", "known_error": "In our tests on over 100 crystals, our DFT code's and VASP's mean charges of an element differed by 0.01 e in the median, and by about 0.3 e at most, in perchlorates, where our DFT code's match a calculation with all the electrons."}, "notes": ["Sites are numbered by element in the order of the structure's list, and are given only where an element's atoms differ by 0.05 e or more.", "A Bader charge is not an oxidation state: in a salt it's usually smaller, and in an alloy it also counts how the atoms share the space.", "Our own script averages the atoms' charges, and gives any maximum of the density on a bond between two like atoms of a non-metal or metalloid to those atoms.", "The remaining notes are on the crystal's structure and ground state.", "The gap in r²SCAN+rVV10 is typically 20 to 30% too narrow, by our tests."], "values": {"mean_charges_e": {"K": 0.88, "C": 1.05, "O": -1.29, "N": -0.47, "H": 0.62}, "charges_of_unlike_sites_e": {"N1": -0.75, "N2": -0.74, "N3": -0.19, "N4": -0.19}, "mean_basin_volumes_Å3": {"K": 19.5, "C": 6.6, "O": 19.3, "N": 13.3, "H": 1.8}}, "structure": {"cell": {"a": 3.773, "b": 11.276, "c": 9.631, "beta": 92.49}, "sites": [["K", "4e", 0.2409, 0.0961, 0.1674], ["C", "4e", 0.0831, 0.5574, 0.9948], ["O", "4e", 0.2755, 0.0802, 0.8749], ["N", "4e", 0.1129, 0.6171, 0.8758], ["N", "4e", 0.2267, 0.6176, 0.1031], ["N", "4e", 0.2798, 0.7175, 0.9124], ["N", "4e", 0.3458, 0.7174, 0.0474], ["H", "4e", 0.1391, 0.0989, 0.7881], ["H", "4e", 0.4229, 0.1515, 0.8904]], "relaxed_in": "r²SCAN+rVV10", "starting_structure": "a calculated one from the Materials Cloud three-dimensional crystals database, as copied in the data set Massive Atomic Diversity"}, "ground_state": {"method": "r²SCAN+rVV10", "program": "our DFT code", "energy_above_hull_meV_per_atom": 174, "magnetic_order": "none"}, "run_times": {"this_property": ["Our DFT code, r²SCAN+rVV10 single point with Bader charges (36 atoms, 96 k-points): 24 s on 16 vCPUs (AMD EPYC)."]}}